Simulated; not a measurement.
{"formula": "Rb3CaSn2Br9", "space_group": "P-3m1", "property": "band gap", "method": {"name": "HSE06, without phonons or spin–orbit coupling, but for the values that name the coupling", "program": "dft", "known_error": "In our tests on 31 oxides and halides of Zn, Cd, Ga, In, Ge, Sn or Sb, HSE06's gap was nearly always narrower than the measured one, by 0.55 eV on average."}, "notes": ["The change that spin–orbit coupling makes to the gap is from HSE06 made self-consistent with it."], "values": {"band_gap_eV": 2.59, "gap_type": "direct", "valence_top_at": "Γ", "conduction_bottom_at": "Γ", "least_direct_gap_eV": 2.59, "band_gap_with_spin_orbit_eV": 2.44, "least_direct_gap_with_spin_orbit_eV": 2.44}, "structure": {"cell": {"a": 8.095, "c": 9.962}, "sites": [["Rb", "1a", 0, 0, 0], ["Rb", "2d", "1/3", "2/3", 0.3521], ["Ca", "1b", 0, 0, 0.5], ["Sn", "2d", "1/3", "2/3", 0.8336], ["Br", "3e", 0.5, 0, 0], ["Br", "6i", 0.165, 0.835, 0.6622]], "relaxed_in": "r²SCAN+rVV10", "starting_structure": "a calculated one from the Alexandria database"}, "ground_state": {"method": "r²SCAN+rVV10", "program": "dft", "energy_above_hull_meV_per_atom": 72, "band_gap_eV": 2.25, "band_gap_with_spin_orbit_eV": 2.09, "magnetic_order": "none"}, "run_times": {"this_property": ["HSE06 single point with band energies (15 atoms, 18 k-points, bands at 1 k-point): 25 s on 16 vCPUs (Intel Xeon).", "HSE06 single point (15 atoms, 9 k-points): 14 s on 16 vCPUs (Intel Xeon).", "HSE06+SOC single point (15 atoms, 9 k-points): 65 s on 16 vCPUs (Intel Xeon).", "Together these used 28 vCPU-minutes."]}}